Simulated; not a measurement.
{"formula": "HfZrCu", "space_group": "P4/mmm", "property": "optical response and colour of a metal", "method": {"name": "r²SCAN", "program": "dft", "known_error": "In our tests on 21 metals, its reflectance near 633 nm missed the measured one by 4 percentage points in the median, but by 19 to 28 in copper, TiN and AuAl₂, and in an earlier test by 38 in VN."}, "notes": ["The spectrum is that of independent particles, without local fields or spin–orbit coupling. The free electrons' damping isn't calculated, but taken as 0.1 eV. The transitions between bands are smeared by 0.1 eV, and their lifetimes, which would smooth peaks and dips, are left out.", "A reflectance is a flat surface's at normal incidence, and the colour is that of its mirror reflection in daylight. They and ε are means over polarisations. The film is free-standing and has that mean ε, and the sunlight is AM1.5G. The sphere is far smaller than the wavelength, and a value for a range is a mean over photon energy. The dip is the lowest clear local minimum from 390 to 750 nm, and its place is only rough.", "r²SCAN puts the filled d bands of Cu too high, so any transitions from them begin too low, in a true metal by some tenths of an eV.", "The lowest plasmon is taken as the first energy at which ε₁ rises through zero with an ε₂ under 2, or under 5 if that zero is sharp. The strongest peak of energy loss can lie far higher. Over 8 eV ε₁ often grazes zero, so the plasmon can be many eV wide, and another zero could have counted. Its energy hasn't been tested against measurement."], "values": {"unscreened_plasma_energy_of_free_electrons_eV": 3.43, "least_unscreened_plasma_energy_over_polarisations_eV": 2.83, "polarisation_of_plasmon_and_onset": "across c", "lowest_plasmon_eV": 15.53, "interband_onset_eV": null, "reflectance_percent": {"450 nm": 62, "550 nm": 52, "633 nm": 55, "650 nm": 56}, "permittivity_at_633_nm": {"ε1": -0.64, "ε2": 21}, "dip_in_reflectance": {"wavelength_nm": 560, "reflectance_percent": 52}, "interband_ε2": {"0.5 eV": 66, "0.75 eV": 48, "1 eV": 38, "1.25 eV": 31, "1.5 eV": 29, "2 eV": 20, "3 eV": 15, "5 eV": 10}, "plasmonic_quality_−ε1/ε2_at_633_nm": 0.03, "colour_CIELAB": {"L*": 78, "a*": 3, "b*": -7, "C*": 7}, "sunlight_absorbed_by_an_opaque_piece_percent": 41, "daylight_through_a_10_nm_film_percent": 21, "width_of_hyperbolic_range_eV": 0.0, "absorption_of_a_small_sphere_in_water_um2_per_um3": {"400 to 700 nm": 13, "700 to 1350 nm": 4.8}, "mean_interband_ε2_from_800_to_2500_nm": 41}, "structure": {"cell": {"a": 3.187, "c": 11.176}, "sites": [["Hf", "2g", 0, 0, 0.3475], ["Zr", "2h", 0.5, 0.5, 0.1573], ["Cu", "1a", 0, 0, 0], ["Cu", "1d", 0.5, 0.5, 0.5]], "relaxed_in": "r²SCAN", "starting_structure": "a calculated one from the Open Quantum Materials Database"}, "ground_state": {"method": "r²SCAN", "program": "dft", "energy_above_hull_meV_per_atom": 0, "magnetic_order": "none"}, "notes_on_the_results": {"notes": ["The free electrons' plasma energy is 3.43 eV (3.7 across c and 2.8 along c). The plasmon is given for light polarised across c, where the crystal conducts best. That polarisation's ε₁ first rises through zero at 0.92 eV, but with an ε₂ of 37 that is too damped to count as a plasmon. The lowest zero that is sharp, or has little loss, is the plasmon at 15.53 eV.", "Up to 8 eV, the mean ε₂ of the transitions between bands has local peaks of 24 at 2.5 eV and 11 at 5.2 eV. For light polarised across c, the ε₂ of the transitions between bands is already over 1 at 0.3 eV, the lowest energy that is looked at, so no onset is given. A clear window, in which it stays under 1 just above the plasmon, is looked for only where the plasmon lies under 5 eV.", "At 633 nm, by axis, ε is 2.8 + 19i across c and −7.6 + 25i along c. Depending on the polarisation, it reflects 51% across c and 63% along c, a contrast of 12 points.", "The absorption of a small sphere of it in water has no strong, clear peak between 0.5 and 5 eV, but rises to 49 μm² per μm³ by 5 eV. The sphere's plasmon needs ε₁ near −3.5 and a small ε₂.", "From 1.43 eV to 2.58 eV, ε₁ is negative for one polarisation and positive for another, and that is the widest of several such stretches. But to count as hyperbolic it has to be larger in size than ε₂ in both, and no such range is 0.05 eV wide. Within that stretch it comes nearest at 2.11 eV, where ε is 5.6 + 19i across c and −5.8 + 19i along c."]}, "run_times": {"this_property": ["r²SCAN single point with independent-particle optics (6 atoms, 512 k-points, 128-point k-mesh for the optics, 112 bands, k·p interpolation between the k-points): 64 s on 4 vCPUs (AMD EPYC)."]}}